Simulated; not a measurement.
{"formula": "MnTiO3", "space_group": "R-3", "property": "relaxed structure and ground state", "method": {"name": "PBE", "program": "dft", "in_general": "The crystal is relaxed with density functional theory in a plane-wave PAW code, using PBE, a GGA functional, with spin. DFT starts from a learned potential's guess (PET-MAD or PET-OMat) where that lies near the starting structure, and from the starting structure too where the guess goes far. A few collinear magnetic orders are tried wherever a moment survives, and the relaxation keeps the starting symmetry unless such an order lowers it. All this is at 0 K, for perfectly ordered crystals, without zero-point energy, spin–orbit coupling, a Hubbard U or long-range dispersion forces."}, "structure": {"cell": {"a": 5.137, "c": 14.322}, "sites": [["Mn", "6c", 0, 0, 0.1429], ["Ti", "6c", 0, 0, 0.3536], ["O", "18f", 0.0148, 0.3716, 0.9218]], "relaxed_in": "PBE", "starting_structure": "a measured one from the Crystallography Open Database", "before_relaxation": {"space_group": "R-3", "cell": {"a": 5.139, "c": 14.286}, "sites": [["Mn", "6c", 0, 0, 0.1398], ["Ti", "6c", 0, 0, 0.3522], ["O", "18f", 0.0133, 0.3759, 0.9241]]}}, "values": {"volume_Å3_per_atom": 10.91, "density_g_per_cm3": 4.59, "formation_energy_eV_per_atom": -2.402, "band_gap_eV": 1.35, "least_direct_gap_eV": 1.45, "magnetic_order": "antiferromagnetic", "net_spin_moment_μB_per_formula_unit": 0.0, "largest_atomic_spin_moment_μB": 3.92}, "measured": ["Measured at an unlisted temperature: a = 5.139 Å and c = 14.286 Å (Liferovich and Mitchell, Physics and Chemistry of Minerals, 2005; COD 9007384). The relaxed volume is 0.2% larger. In the measured cell, the relaxed fractional coordinates put every atom within 0.05 Å of its measured place."], "notes_on_the_results": {"notes": ["Relaxed MnTiO₃: space group R-3, 10 atoms in the primitive cell, 10.91 Å³ per atom, 4.59 g/cm³", "Neighbours: Mn has 6 O (3 at 2.09 and 3 at 2.25 Å) [MnO₆ octahedron, angles 75 to 102°]. Ti has 6 O (3 at 1.89 and 3 at 2.12 Å) [TiO₆ octahedron, uneven bonds, angles 81 to 102°]. O has 2 Ti at 1.89 and 2.12 Å and 2 Mn at 2.09 and 2.25 Å. The shortest Mn–Ti distance is 3.02 Å, Ti–Ti 3.02 Å and Mn–Mn 3.04 Å.", "Formation energy: −2.402 eV per atom, from α-Mn (space group I-43m, taken as ferrimagnetic, unlike the real metal), hcp Ti (space group P6_3/mmc) and O₂ molecules.", "Magnetism: antiferromagnetic, with no net moment. Spins are opposed in all of the Mn–Mn pairs at 3.04 Å and in all at 4.09 Å. The spins form alternating (012) layers, 1.6 to 2.2 Å apart. The moments within atomic spheres, whose radii are about 0.4 of each atom's shortest bond and so grow with it, are Mn ±3.92 μB.", "This is the lowest state found from eight collinear starts. On the structure relaxed from parallel spins, rougher runs with fewer k-points give the states these energies in meV per Mn, by the share of Mn–Mn pairs that are opposed: this order (all at 3.08 Å and all at 3.99 Å), −72; all at 3.08 Å and none at 3.99 Å, −69; 2/3 at 3.08 Å and none at 3.99 Å, −57; 2/3 at 3.08 Å and all at 3.99 Å, −52; parallel, 0. With each relaxed and with the full k-points, this state lies 78 meV per Mn below parallel spins. The list leaves out further states, from −37 up.", "Band gap (PBE): 1.35 eV, indirect, from a point near k = (0.42, −0.04, 0.79) to the zone-boundary point k = (0, 0.5, 1). The least direct gap is 1.45 eV, at a point near k = (0.12, 0.38, 0.43). Here k is in the reciprocal axes of the conventional cell."]}, "run_times": {"this_calculation": ["PBE single point, 11 runs (spin-polarised): from 3 s (10 atoms, 98 k-points) to 17 s (10 atoms, 432 k-points) on 4 vCPUs, summing to 99 s.", "PBE relaxation, 2 runs (10 atoms, 98 k-points, spin-polarised): 25 s (8 steps) and 67 s (9 steps) on 4 vCPUs.", "PBE single point with band energies (10 atoms, 432 k-points, bands at 91 k-points, spin-polarised): 10 s on 16 vCPUs (AMD EPYC).", "PBE single point with band energies, 2 runs (10 atoms, 432 k-points, spin-polarised): 25 s (bands at 52 k-points) and 38 s (bands at 30 k-points) on 4 vCPUs (AMD EPYC).", "Together these used 20 vCPU-minutes."]}}